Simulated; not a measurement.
{"fragment": "AlH2(CH3)", "formula": "AlCH5", "face": "Al₃Sc(111)", "about": "Part of a network of reactions for the thermal atomic layer deposition of Al3Sc on itself. The slab was cut from the crystal at rev-vdW-DF2's lattice (a = 4.094 Å), and is 7.3 Å thick, with its lowest 50% of atoms held and Al and Sc outermost. In rev-vdW-DF2 it had the lowest surface energy of 9 endings of 5 low-index faces that aren't polar, each in its smallest cell, at chemical potentials midway between those of the film's equilibria with its two neighbouring solids. In rev-vdW-DF2's tests of this slab with Cl, CO and an adatom, a finer k-mesh than the energies' moved an energy of adsorption by up to 0.03 eV (2.3%), a wider cell (where the site was the same) by 0.04 eV (2.8%), and more held layers by 0.11 eV (7.6%), where the percentages are of those energies' mean size.", "method": "Plane-wave PAW DFT. rev-vdW-DF2 made the structures and vibrations, from starts that learned potentials proposed, and r²SCAN+rVV10, optB88-vdW and RPBE are single points on those structures. optB88-vdW is close kin to rev-vdW-DF2, so their agreement shows little, and RPBE has no dispersion, so it binds large fragments too weakly. A star marks what is adsorbed. Each fragment is alone in its cell on a clean face, where a film that grows is crowded and rough. Energies are electronic, with no zero-point energy unless they say so. The slab is Al48Sc16, with its lowest 32 atoms held, in a cell of 1.16 nm² by 25 Å, with a dipole correction. Its k-mesh is 2×2 shifted for structures and 3×3 shifted for energies, which are extrapolated from a Gaussian smearing of 0.2 eV. Each energy had a search for lower electronic states. rev-vdW-DF2's also tested for a magnet, and the other methods have spin only where it found one. Free molecules and solids were relaxed in rev-vdW-DF2 too, in cells and meshes of their own, and each method has one cutoff for them and the slab. Atoms count as bonded within 1.22 times the sum of their covalent radii plus 0.1 Å, and hollows of different stacking aren't told apart. Wavenumbers are with the slab held still, so by the reduced mass the stretch of a bond to one of its atoms is too low, by up to about half where that atom is much the lighter.", "search": "The learned potential PET-MAD relaxed 40 starts, which were made by docking it at random sites. It then tried 16 changes to the lowest. Another learned potential relaxed 96 more starts. DFT relaxed 5 of the proposed structures.", "known_errors": ["Against 9 binding energies of H, O and small molecules on Ru, Rh and Ir, derived from measurements, the mean absolute error was 0.33 eV (29% of the mean size) in rev-vdW-DF2, 0.49 (43%) in r²SCAN+rVV10, 0.33 (29%) in optB88-vdW and 0.29 (25%) in RPBE. In rev-vdW-DF2, all of them were too strong. RPBE's error is mostly that of NH₃ and two alkanes, which it binds too weakly or not at all. In rev-vdW-DF2, 7 differences between them of over 0.2 eV (0.61 on average) were 25% off, and 100% had the right sign. So rev-vdW-DF2 missed our pass mark (0.2 eV and 25%, with differences under 50% off and 85% right in sign). Trends between faces are barely tested. No measured case had a halogen, a precursor or a large ligand, or was on Mo or a compound.", "In all 26 whole reactions that were checked against tabulated enthalpies (of metal halides, carbonyls and RuO₄), all four methods put the way from the gaseous precursor to the film too far uphill, by a mean 1.6 to 1.9 eV a molecule (47% to 57% of the mean size). Their spread doesn't show this error, and how it's shared among the steps is unknown.", "A random 75 early fragments were searched again, about three times as hard and from another seed. In rev-vdW-DF2 that found a state over 0.1 eV lower (3% of a mean formation energy) in 6 of them, by at most 0.8 eV. The larger ones among them had had about 50 to 65 starts on PET-MAD, where later ones have 112."], "first_starts_that_became_something_else_on_PET-MAD": {"AlH(CH3)* + H*": 5, "Al(CH3)* + 2 H*": 1, "AlH2* + CH3*": 1}, "adsorption_energy_eV": {"reaction": "AlH2(CH3)(g) → AlH2(CH3)*", "rev-vdW-DF2": -1.98, "r²SCAN+rVV10": -2.17, "optB88-vdW": -1.92, "RPBE": -1.42, "range": "0.75 eV, 40% of their mean size (0.25 eV without RPBE)", "signs": "agree"}, "formation_energy_eV": {"reaction": "Al(solid) + CH4(g) + 0.5 H2(g) → AlH2(CH3)*", "rev-vdW-DF2": -0.39, "r²SCAN+rVV10": -0.43, "optB88-vdW": -0.51, "RPBE": 0.13, "range": "0.64 eV, 175% of their mean size (0.12 eV without RPBE)", "signs": "differ, but only by RPBE's"}, "desorption": {"about": "Whole, by detailed balance with an ideal gas, assuming that every collision sticks with no barrier, on 15 sites a nm². It may react sooner. The adsorbate's atoms vibrate harmonically on a rigid slab, with imaginary modes and those under 50 cm⁻¹ raised to that, which understates the entropy of what is loosely bound.", "°C": [200, 300, 400], "rev-vdW-DF2_zero_point_change_on_adsorbing_eV": 0.04, "free_energy_of_adsorption_at_10_Pa_eV": {"rev-vdW-DF2": [-0.72, -0.46, -0.21], "r²SCAN+rVV10": [-0.92, -0.66, -0.41], "optB88-vdW": [-0.66, -0.41, -0.16], "RPBE": [-0.16, 0.09, 0.35]}, "log10_rate_constant_per_s": {"rev-vdW-DF2": [-3.6, 0.0, 2.4], "r²SCAN+rVV10": [-5.7, -1.8, 0.9], "optB88-vdW": [-3.0, 0.5, 2.8], "RPBE": [2.4, 4.9, 6.6], "range": [8.1, 6.7, 5.7], "range_without_RPBE": [2.7, 2.3, 1.9]}}, "in_rev-vdW-DF2": {"bonded": "Al to 2 Al and 1 Sc; H to 1 Sc; H to 1 Al and 1 Sc", "bonds_to_the_slab_Å": {"Al1–Al(s)": [2.66, 2.99], "Al1–Sc(s)": [2.69], "H6–Sc(s)": [2.05], "H7–Al(s)": [1.86], "H7–Sc(s)": [2.07]}, "own_bonds_Å": {"Al1–C2": 1.95, "C2–H3": 1.1, "C2–H4": 1.1, "C2–H5": 1.1, "Al1–H6": 1.69, "Al1–H7": 1.95}, "bader_charge_e": -0.84, "bader_charges_e": {"Al1": 1.46, "C2": -0.73, "H3": 0.01, "H4": 0.01, "H5": 0.01, "H6": -0.72, "H7": -0.87}, "work_function_eV": {"clean": 4.43, "with_it": 4.24}, "d_band_centre_of_the_bonded_atoms_when_clean_eV": 1.95, "largest_move_of_a_slab_atom_Å": 0.16, "wavenumbers_cm-1": "40 72 82 121 165 216 443 507 634 642 652 952 1040 1096 1175 1396 1400 1441 2938 3012 3026", "poses_and_their_eV_above_it_on_the_structures_mesh": [["Al to 2 Al and 1 Sc; H to 1 Sc; H to 1 Al and 1 Sc", 0.0], ["Al to 2 Al and 1 Sc; H to 1 Al; H to 1 Sc", 0.1], ["Al to 3 Al; H to 1 Al and 1 Sc (×2)", 0.59]], "structure_Å": "Al1 0.00 0.00 2.08; C2 0.57 -0.67 3.82; H3 1.44 -1.33 3.73; H4 -0.24 -1.23 4.31; H5 0.84 0.17 4.49; H6 -1.45 0.86 1.92; H7 -1.15 -1.17 1.03; Sc(s) -1.48 0.53 -0.10; Al(s) 1.47 0.62 -0.05; Al(s) 0.03 -2.00 -0.14"}, "doubts": ["Some of these results are doubtful; see the notes after them."], "notes_on_the_results": {"doubts": ["In DFT 2 of its 5 starts didn't stay whole, and the lowest of those became AlH(CH3)* + H*, so this minimum may be a high and short-lived one, whose energy is no guide to how strongly the face binds it."]}, "run_times": ["a search for a fragment's poses with the learned potential PET-MAD (71 atoms): 235 s on 16 vCPUs (AMD EPYC).", "relaxations with a learned potential, and not DFT (71 atoms): 15 s on one shared H100.", "rev-vdW-DF2 relaxation of a slab, 6 runs (64 to 71 atoms): 17 to 194 s each on 16 vCPUs (AMD EPYC).", "rev-vdW-DF2 single point on a slab, with a search for lower electronic states, 3 runs (64 to 71 atoms): 14 to 213 s each on 16 vCPUs (AMD EPYC).", "r²SCAN+rVV10 single point on a slab, with a search for lower electronic states, 2 runs (64 to 71 atoms): 59 to 114 s each on 16 vCPUs (AMD EPYC).", "optB88-vdW single point on a slab, with a search for lower electronic states, 2 runs (64 to 71 atoms): 23 to 77 s each on 16 vCPUs (AMD EPYC, Intel Xeon).", "RPBE single point on a slab, with a search for lower electronic states, 2 runs (64 to 71 atoms): 12 to 32 s each on 16 vCPUs (AMD EPYC).", "rev-vdW-DF2 force constants of an adsorbate by finite differences in the DFT code, 2 runs (71 atoms): 182 to 310 s each on 16 vCPUs (AMD EPYC)."]}